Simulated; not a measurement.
{"material": "amorphous In₈₅Mg₁₅ oxide", "nominal_atomic_percent": {"In": 35.05, "Mg": 6.19, "O": 58.76}, "how_its_cells_were_made": "The learned potential PET-MAD-S 1.6 cooled 6 melts of about 97 atoms (starting temperature 2900 to 3300 K) at 72 to 580 K/ps, with its pressure corrected to DFT's, to 45% of their starting temperature, and then to 300 K in a few ps. VASP, in r²SCAN+rVV10 without spin, then relaxed each glass's atoms and volume at 0 K. Springs kept the hot anions from pairing. So fast a quench leaves more disorder than a real glass has, and the composition may really crystallise or unmix.", "cell": "Number 3 of 6. One cell's values scatter about the glass's.", "atoms_in_the_cell": {"In": 34, "Mg": 6, "O": 57}, "structure": {"method": "A learned potential's quench, last relaxed in r²SCAN+rVV10 by our DFT code.", "cubic_cell_side_angstrom": 10.921, "positions_angstrom": {"In": [[0.4, 3.93, 8.17], [1.87, 4.05, 5.25], [6.72, 7.99, 4.49], [1.5, 7.07, 6.35], [8.8, 2.75, 6.03], [1.32, 1.08, 6.13], [4.7, 4.89, 4.15], [5.44, 1.04, 6.05], [2.89, 1.83, 8.85], [3.87, 8.02, 2.42], [3.71, 9.32, 5.51], [6.74, 1.55, 8.93], [4.99, 4.7, 10.07], [7.83, 5.68, 7.77], [1.76, 10.64, 0.51], [6.8, 7.94, 10.56], [6.98, 9.19, 7.64], [2.03, 6.8, 10.3], [10.13, 5.21, 10.78], [6.95, 5.63, 2.07], [10.37, 0.91, 8.93], [7.99, 2.72, 0.65], [4.66, 6.71, 7.54], [9.11, 10.88, 0.88], [9.92, 8.52, 9.65], [10.81, 2.68, 2.86], [10.03, 9.19, 6.6], [2.77, 0.95, 3.22], [4.54, 9.71, 9.94], [5.94, 10.46, 2.41], [8.56, 10.83, 4.15], [0.71, 8.99, 3.67], [9.67, 5.94, 4.61], [1.28, 5.74, 2.54]], "Mg": [[5.92, 2.27, 3.47], [1.61, 3.26, 0.21], [4.51, 3.71, 6.95], [1.94, 9.29, 8.36], [9.11, 8.18, 2.29], [4.56, 1.99, 0.55]], "O": [[5.88, 4.87, 8.09], [8.53, 8.77, 0.43], [7.55, 9.25, 3.02], [3.08, 8.19, 7.17], [1.12, 4.92, 9.85], [0.44, 4.25, 1.39], [3.78, 5.39, 6.05], [4.61, 1.26, 2.35], [3.59, 6.0, 9.19], [5.05, 2.99, 5.15], [9.35, 4.66, 8.85], [9.25, 1.89, 4.23], [6.11, 6.1, 0.24], [9.78, 1.89, 1.32], [2.78, 4.6, 3.48], [6.45, 10.45, 9.37], [5.46, 8.11, 8.95], [3.57, 0.54, 10.46], [6.57, 0.66, 4.27], [3.47, 3.29, 10.5], [8.52, 4.69, 1.06], [4.8, 1.97, 7.96], [10.89, 7.16, 10.85], [2.32, 9.83, 2.41], [0.3, 10.33, 5.32], [5.27, 10.02, 6.72], [4.91, 9.18, 3.83], [8.62, 1.53, 9.88], [10.81, 10.39, 10.54], [0.72, 5.22, 6.56], [0.05, 4.49, 4.03], [8.15, 6.7, 3.41], [3.25, 0.42, 5.23], [2.53, 8.95, 10.17], [0.9, 2.29, 9.57], [8.11, 9.4, 5.74], [6.46, 7.23, 6.44], [7.33, 1.66, 6.94], [8.47, 4.81, 5.96], [1.38, 2.15, 4.31], [2.72, 6.71, 1.37], [2.36, 2.95, 7.02], [5.23, 9.01, 0.94], [5.39, 6.66, 3.28], [6.14, 2.87, 10.55], [2.39, 7.91, 4.49], [8.15, 7.55, 8.76], [10.01, 10.02, 2.7], [1.66, 0.21, 8.0], [9.25, 10.1, 8.28], [10.57, 7.6, 5.42], [1.7, 1.61, 1.52], [7.27, 0.84, 1.46], [10.8, 7.23, 2.83], [5.98, 3.95, 2.65], [10.5, 2.16, 7.1], [0.42, 8.17, 8.01]]}}, "density": {"method": "The volume that VASP's r²SCAN+rVV10 gave after the learned potential's quench.", "known_error": "It was 4% from the measured density (root mean square) in 45 oxide glasses and dense films.", "g_per_cm3": 6.33}, "thermal_conductivity": {"method": "Calculated by the harmonic theory of Allen and Feldman, in r²SCAN+rVV10 without spin, by our plane-wave PAW DFT code. That relaxed the cell's atoms again at its volume, to 0.003 eV/Å, and found its force constants by perturbation theory, at 500 eV and Γ. They were interpolated to 4×4×4 wavevectors, with the long-ranged forces of the Born charges. A mode's diffusivity sums its couplings to the others by the heat flux, and we gave that sum's delta function a Gaussian's standard deviation of 1.1 meV, which is four spacings of the lower half of the modes. The modes have Bose–Einstein statistics, and the structure is frozen at every temperature. Anharmonicity, the long free paths of sound waves, any electrons' heat and a film's interfaces are left out.", "known_error": "It usually reads low, and it failed its check on films. For about 55 bulk oxide glasses at room temperature, it gave a median 0.8 of the measured value, and 0.65 to 1.1 for eight in ten. About a quarter of those were measured as diffusivities, which we multiplied by our own heat capacities. For 19 oxide and nitride films the median was 0.8 too, but that range was 0.5 to 1.6, and it predicted the changes between one laboratory's films no better than assuming none. In–Zn and In–Ga–Zn oxides read 0.45 to 0.75, and no oxide of Hf or Zr could be checked. Other temperatures are nearly unchecked, and the cold values can be much lower still, as Si₃N₄'s was at 100 K.", "at_300_k_w_per_m_k": 0.772, "along_x_y_and_z_at_300_k_w_per_m_k": [0.772, 0.744, 0.8], "by_temperature_w_per_m_k": {"100 K": 0.427, "150 K": 0.564, "200 K": 0.66, "250 K": 0.727, "300 K": 0.772, "400 K": 0.827, "500 K": 0.856, "600 K": 0.873}}, "dielectric_response": {"method": "Perturbation theory in r²SCAN+rVV10 by our DFT code, on a shifted 2×2×2 mesh, with the ions' part from the harmonic modes at Γ. One soft mode can dominate that part in a cell.", "known_error": "These weren't themselves checked against measurements. In 356 oxide cells both constants were a median 2% above those of a method in VASP, whose static constant erred by about 25% against measured oxides. That one was 1.6 to 1.8 times too high for five of nine films with much La or Zr, and only 0.4 to 0.6 of the four highest measured constants, those of Nb₂O₅, SrTa₂O₆, LaLuO₃ and a bismuth borate.", "electronic_dielectric_constant": 4.28, "static_dielectric_constant": 14.3, "mean_born_charges_e": {"In": 3.2, "Mg": 2.01, "O": -2.12}}, "notes_on_the_results": {"remarks": ["2 of the 6 melts showed Bragg peaks at first, and ended amorphous only when cooled again, faster."]}, "run_times": ["r²SCAN+rVV10 relaxation, perturbation theory with a field and Allen–Feldman sums in our DFT code (97 atoms): 670 s on 16 vCPUs (AMD EPYC)."]}